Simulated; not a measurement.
{"step": "Ir(CH2CHCH2)(CO)3* → Ir(CH2CHCH)(CO)3* + H*", "covered_by": "CO*, 9 in the cell, or 5.6 a nm²", "face": "Ir(111)", "about": "Part of a network of reactions for the thermal atomic layer deposition of Ir on itself. The slab was cut from the crystal at rev-vdW-DF2's lattice (a = 3.859 Å), and is 11.1 Å thick, with its lowest 67% of atoms held. In rev-vdW-DF2's tests of this slab with Cl, CO and an adatom, a finer k-mesh than the energies' moved an energy of adsorption by up to 0.02 eV (1.0%), a wider cell (where the site was the same) by 0.05 eV (2.3%), and more held layers by 0.06 eV (2.9%), where the percentages are of those energies' mean size.", "method": "Plane-wave PAW DFT in our DFT code. rev-vdW-DF2 made the structures and vibrations, from starts that learned potentials proposed, and r²SCAN+rVV10, optB88-vdW and RPBE are single points on those structures. optB88-vdW is close kin to rev-vdW-DF2, so their agreement shows little. RPBE has no dispersion, so it binds large fragments too weakly, to the slab and to each other. A star marks what is adsorbed. Energies are electronic, with no zero-point energy unless they say so. PET-MAD ran with D3 dispersion. The slab is Ir150, with its lowest 100 atoms held, in a cell of 1.61 nm² by 30 Å, with a dipole correction. Its k-mesh is 2×2 shifted for structures and 3×3 shifted for energies, which are extrapolated from a Gaussian smearing of 0.2 eV. Each energy had a search for lower electronic states. rev-vdW-DF2's also tested for a magnet, and the other methods have spin only where it found one. In a bond or a structure the slab's atoms are marked (s) and the layer's (l), and z is from the slab's highest atom under the layer alone. Atoms count as bonded within 1.22 times the sum of their covalent radii plus 0.1 Å, and hollows of different stacking aren't told apart. Wavenumbers are with the slab held still, so by the reduced mass the stretch of a bond to one of its atoms is too low, by up to about half where that atom is much the lighter. The layer is held still too, so the stretch of a heavy atom's bond to one of its light atoms can be several times too low. The layer's copies are spectators, and whatever the equation names is added to them. Every structure has that same count, which stay whole on the slab but are arranged anew, and its energy is taken against the layer alone, as its own search arranged it, which needn't be the lowest way. What is added can squeeze the spectators into the rest of a small cell, which can cost more than on a wide face at this coverage. Only a metal atom that is added, bare or in a complex, may bond to spectators, and not if one of its ligands is their like. Any other bond to one counts as another species, and so as another step. Whether such a layer would form, or last at a process's temperature, isn't tested here. Each reactant and product is at its lowest found, in a cell of its own with the whole layer. But Ir(CH2CHCH2)(CO)3* was sought by landing the free molecule, so a lower form may lie behind a barrier. A path may pass through such a form, and the values still count from the given one.", "the_layer_alone_in_rev-vdW-DF2": {"copies_by_their_bonds": {"C to 1 Ir": 9}}, "search": "The learned potential PET-MAD began 18 scans and 40 guesses with the bonds half made, tried tops in 64 further arrangements of the spectators, and refined the lowest. A further search put DFT's top on the clean face among the spectators. Another search began from a low pose of Ir(CH2CHCH2)(CO)3* that DFT had relaxed, and DFT also tried pulling that apart. DFT tried only the lowest few paths, and a lower one may exist. Moves between sites, of the spectators too, are taken to be faster than the step.", "known_errors": ["Against 15 barriers of small molecules on Ru, Rh, Ir and NiAl, derived from measurements (three are those of functionals that match molecular beams, one of them RPBE), the mean absolute error was 0.41 eV (46% of the mean size) in rev-vdW-DF2, 0.50 (55%) in r²SCAN+rVV10, 0.35 (39%) in optB88-vdW and 0.16 (18%) in RPBE. On average rev-vdW-DF2 put the 7 from the gas 0.56 eV (77%) too low, the 5 splittings on the surface 0.29 eV (31%) too low and the 3 recombinations 0.28 eV (22%) too high. In rev-vdW-DF2, 29 differences between them of over 0.2 eV (0.87 on average) were 58% off, and 86% had the right sign. So rev-vdW-DF2 missed our pass mark (0.2 eV and 25%, with differences under 50% off and 85% right in sign). RPBE met it. Trends between faces are barely tested. No measured case had a halogen, a precursor or a large ligand, or was on Mo or a silicide.", "In all 26 whole reactions that were checked against tabulated enthalpies (of metal halides, carbonyls and RuO₄), all four methods put the way from the gaseous precursor to the film too far uphill, by a mean 1.6 to 1.9 eV a molecule (47% to 57% of the mean size). Their spread doesn't show this error, and how it's shared among the steps is unknown.", "That check is of clean faces. Among spectators only two values were checked, water's binding among O on Ru and CO's barrier to burning among O on Rh (with 0.44 of a layer, against the measured 0.5), and the mean absolute error was 0.18 eV (20% of the mean size) in rev-vdW-DF2, 0.33 (37%) in r²SCAN+rVV10, 0.18 (21%) in optB88-vdW and 0.27 (30%) in RPBE. These are too few for a pass.", "A lower arrangement may exist. A fragment that is no step's reactant has seldom had such a start.", "Of 161 random states and tops on covered faces, a search twice as long from another seed found one lower by over 0.1 eV for 29 (18%), by 1.12 eV at most, and only a higher one for 25. It found one for 1 of the 2 that had none.", "In 14 random cases with no spin in the narrower cells, VASP's r²SCAN+rVV10 gave the saddles' heights over their two ends within 0.008 eV of this program's on average (1.0% of their mean size), and 0.04 eV at worst."], "outcome": "The top is a saddle that was converged on DFT's forces, with a negative curvature along its mode. DFT relaxations from its two sides gave the structures before and after it. Those could stop at 0.05 eV/Å, so either may be a shelf and no true minimum.", "top_above_the_reactants_eV": {"covered": {"rev-vdW-DF2": 0.87, "r²SCAN+rVV10": 0.8, "optB88-vdW": 0.98, "RPBE": 1.14, "range": "0.34 eV, 36% of their mean size (0.18 eV without RPBE)"}, "clean": {"rev-vdW-DF2": 0.66, "r²SCAN+rVV10": 0.59, "optB88-vdW": 0.77, "RPBE": 0.83}}, "top_above_the_free_molecule_eV": {"covered": {"rev-vdW-DF2": -2.38, "r²SCAN+rVV10": -3.13, "optB88-vdW": -2.19, "RPBE": 0.66, "range": "3.79 eV, 181% of their mean size (0.94 eV without RPBE)", "signs": "differ, but only by RPBE's"}, "clean": {"rev-vdW-DF2": -3.26, "r²SCAN+rVV10": -3.98, "optB88-vdW": -3.02, "RPBE": -0.97}}, "rise_of_the_top_from_the_clean_face_eV": {"rev-vdW-DF2": 0.87, "r²SCAN+rVV10": 0.85, "optB88-vdW": 0.83, "RPBE": 1.63, "range": "0.80 eV, 77% of their mean size (0.04 eV without RPBE)", "signs": "agree"}, "entrance": "PET-MAD pressed the molecule through the layer onto the slab and lifted it off in several ways, and DFT relaxed only the highest point of the lowest one or two, with the height of its centre held and springs that keep its bonds from stretching far, which can raise it. A point whose layer then moved by over 0.8 Å is passed over, so the easiest way in may be lower. It lay 2.0 Å from the slab, and at -0.68 eV against the free molecule in rev-vdW-DF2. So no clear barrier over the gas was seen, but the potential may hide one further in. The layer moved by up to 0.5 Å in that relaxation, so a point further in may lie higher.", "rates": {"about": "By transition-state theory, at kT/h over the highest in free energy of the top and the two sides, with no tunnelling, diffusion or count of equivalent paths. Where two fragments meet, a constant is per site, and is to be multiplied by both coverages. The adsorbate's atoms vibrate harmonically on a rigid slab, with imaginary modes and those under 50 cm⁻¹ raised to that, which understates the entropy of what is loosely bound. They leave out the layer's own vibrations and the entropy of its arrangements. The products apart have no energy here, so no rise to them is counted.", "°C": [200, 300, 400], "forward": {"rev-vdW-DF2_zero_point_change_to_the_top_eV": -0.16, "rev-vdW-DF2_prefactor_over_the_top_at_300_°C_per_s": "3.1e+12", "log10_rate_constant_per_s": {"rev-vdW-DF2": [4.9, 6.3, 7.2], "r²SCAN+rVV10": [5.6, 6.9, 7.7], "optB88-vdW": [3.7, 5.3, 6.4], "RPBE": [2.0, 3.9, 5.2], "range": [3.6, 3.0, 2.5], "range_without_RPBE": [1.9, 1.6, 1.3]}}, "from_the_gas": {"about": "Of an ideal gas that is trapped at every collision, and then either leaves or takes this step, on 15 sites a nm². It assumes a free way to where the path begins, which may be a ready hole in the layer, so the real chance may be orders of magnitude lower.", "collisions_per_site_and_s_at_10_Pa": [4500.0, 4100.0, 3800.0], "log10_chance_per_collision_if_the_way_in_is_free": {"rev-vdW-DF2": [0.0, 0.0, 0.0], "r²SCAN+rVV10": [0.0, 0.0, 0.0], "optB88-vdW": [0.0, 0.0, 0.0], "RPBE": [-13.8, -12.7, -11.9], "range": [13.8, 12.7, 11.9], "range_without_RPBE": [0.0, 0.0, 0.0]}}}, "in_rev-vdW-DF2": {"apart": {"Ir(CH2CHCH2)(CO)3*": "Ir to 3 Ir; C to 1 Ir (×2); C to 3 Ir", "H*": "H to 1 Ir"}, "along_the_path": {"before": {"eV_against_the_top_on_the_structures_mesh": -0.31, "parting_C7–H8_Å": 1.12, "bonded": "Ir to 3 Ir; C to 1 Ir (×2); C to 2 Ir; C to 3 Ir"}, "top": {"eV_against_the_top_on_the_structures_mesh": 0.0, "parting_C7–H8_Å": 1.57, "bonded": "Ir to 3 Ir; C to 1 Ir (×2); C to 2 Ir; H to 1 Ir; C to 3 Ir"}, "after": {"eV_against_the_top_on_the_structures_mesh": -0.23, "parting_C7–H8_Å": 2.44, "bonded": "Ir to 3 Ir; C to 1 Ir (×2); C to 2 Ir; H to 3 Ir; C to 3 Ir"}}, "at_the_top": {"bonds_to_the_slab_Å": {"Ir1–Ir(s)": [2.67, 2.78, 2.87], "C5–Ir(s)": [2.38], "C7–Ir(s)": [2.08, 2.17], "H8–Ir(s)": [1.63], "C12–Ir(s)": [2.02], "C14–Ir(s)": [2.06, 2.08, 2.13]}, "own_bonds_Å": {"Ir1–C2": 2.12, "C2–C5": 1.46, "C5–C7": 1.43, "Ir1–C10": 1.86, "C10–O11": 1.15, "Ir1–C12": 1.97, "C12–O13": 1.19, "Ir1–O15": 2.35, "C14–O15": 1.24}, "bader_charge_e": -0.37, "bader_charges_e": {"Ir1": 0.61, "C2": -0.09, "C5": -0.06, "C7": -0.22, "C10": 0.99, "O11": -1.07, "C12": 0.79, "O13": -1.1, "C14": 0.54, "O15": -1.05}, "work_function_eV": {"the_layer_alone": 6.1, "with_it": 5.82}, "wavenumbers_cm-1": "583i 57 67 77 92 116 127 138 210 214 219 241 289 323 335 379 404 413 442 460 478 485 502 531 540 595 641 783 820 930 987 1038 1084 1157 1210 1348 1421 1454 1728 2018 2032 2910 2985 3013 3067", "to_the_nearest_spectators_Å": ["H8–C(l) 2.42", "H8–C(l) 2.78", "C12–C(l) 3.09"], "structure_Å": "Ir1 0.00 0.00 2.13; C2 -0.16 -1.72 3.36; H3 0.70 -1.77 4.04; H4 -1.11 -1.67 3.90; C5 -0.12 -2.70 2.28; H6 0.75 -3.35 2.20; C7 -1.31 -3.00 1.54; H8 -1.51 -4.56 1.53; H9 -2.23 -2.60 2.00; C10 0.01 1.19 3.57; O11 -0.04 1.95 4.43; C12 -1.95 0.17 1.89; O13 -2.92 0.10 2.59; C14 2.56 -0.38 1.16; O15 2.30 -0.39 2.38; Ir(s) -0.20 -1.93 0.03; Ir(s) -1.61 0.45 -0.09; Ir(s) 1.16 0.43 -0.23; Ir(s) -1.55 -4.28 -0.07; Ir(s) 2.54 -1.95 -0.19; Ir(s) 3.89 0.43 -0.17; C(l) -2.91 -6.51 1.79; C(l) 0.16 -6.76 1.80; C(l) -3.00 3.07 1.82"}}, "doubts": ["Some of these results are doubtful; see the notes after them."], "notes_on_the_results": {"doubts": ["Ir(CH2CHCH2)(CO)3* has a ligand that touches its Ir only by another atom than the usual C, which is 2.78 Å away.", "Ir(CH2CHCH2)(CO)3* is 0.66 eV higher in rev-vdW-DF2 in the lowest pose found with no bond past the usual limit.", "In rev-vdW-DF2 1 of 5 starts of Ir(CH2CHCH2)(CO)3* didn't stay as they were. The lowest of those became Ir(CH2CHCH2)(CO)2* + CO*, 0.37 eV above the given state, which may be short-lived.", "Ir(CH2CHCH2)(CO)3* on the clean face has a ligand that touches its Ir only by another atom than the usual C, which is 2.81 Å away.", "Ir(CH2CHCH2)(CO)3* on the clean face is 0.35 eV higher in rev-vdW-DF2 in the lowest pose found with no bond past the usual limit.", "In rev-vdW-DF2 2 of 6 starts of Ir(CH2CHCH2)(CO)3* on the clean face didn't stay as they were. The lowest of those became Ir(CH2CHCH2)(CO)2* + CO*, 0.31 eV below the given state, which may be short-lived.", "On PET-MAD 58 of 112 starts of Ir(CH2CHCH2)(CO)3* on the clean face broke up, so it may split as it lands. Its state is only the lowest that stayed whole."]}, "run_times": ["a search for a fragment's layers with the learned potential PET-MAD (212 atoms): 5,103 s on 16 vCPUs (AMD EPYC).", "anneals by molecular dynamics, and relaxations with a learned potential, and not DFT (168 atoms): 141 s on one shared H100.", "relaxations with a learned potential, and not DFT (168 atoms): 1 s on one shared H100.", "rev-vdW-DF2 relaxation of a slab in our DFT code, 4 runs (168 atoms): 200 to 463 s each on 16 vCPUs (AMD EPYC, Intel Xeon).", "a run of our DFT code that needed more memory, 3 runs (168 to 183 atoms): 378 to 694 s each on 16 vCPUs (AMD EPYC, Intel Xeon).", "rev-vdW-DF2 single point on a slab in our DFT code, with a search for lower electronic states, 3 runs (168 to 183 atoms): 722 to 1,028 s each on 32 vCPUs (AMD EPYC, Intel Xeon).", "a search for a fragment's poses with the learned potential PET-MAD (165 atoms): 4,742 s on 16 vCPUs (AMD EPYC).", "a search for a step's saddles with the learned potential PET-MAD, 4 runs (165 to 183 atoms): 737 to 4,773 s each on 16 vCPUs (AMD EPYC, Intel Xeon).", "a search for a fragment's poses among spectators with the learned potential PET-MAD (183 atoms): 4,087 s on 16 vCPUs (Intel Xeon).", "rev-vdW-DF2 search for a saddle and its ends in our DFT code, with the learned potential PET-MAD choosing the steps, 5 runs (183 atoms): 1,669 to 17,008 s each on 16 vCPUs (AMD EPYC, Intel Xeon).", "r²SCAN+rVV10 single point on a slab in our DFT code, with a search for lower electronic states, 2 runs (168 to 183 atoms): 775 to 980 s each on 16 vCPUs (AMD EPYC, Intel Xeon).", "optB88-vdW single point on a slab in our DFT code, with a search for lower electronic states, 2 runs (168 to 183 atoms): 270 to 973 s each on 16 vCPUs (AMD EPYC, Intel Xeon).", "RPBE single point on a slab in our DFT code, with a search for lower electronic states, 2 runs (168 to 183 atoms): 236 to 501 s each on 16 vCPUs (AMD EPYC, Intel Xeon).", "rev-vdW-DF2 single point on a slab in our DFT code, with a search for lower electronic states (168 atoms): 275 s on 16 vCPUs (Intel Xeon).", "rev-vdW-DF2 force constants of an adsorbate by finite differences in our DFT code, 3 runs (183 atoms): 2,246 to 3,535 s each on 16 vCPUs (Intel Xeon)."]}